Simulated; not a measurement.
{"formula": "Rb2VOF5", "space_group": "I4mm", "property": "relaxed structure and formation energy", "method": {"name": "r²SCAN", "program": "dft", "known_error": "On oxides and halides in our tests, it missed measured formation enthalpies by 0.07 eV per atom and volumes by 1% on average. Its competing phases and elements may have used any of our builds. Put on one zero, their energies agreed within 0.13 meV per atom in nine of ten, but about one magnetic run in fifty ended in another state."}, "notes": ["A learned potential took the relaxation's first steps, and DFT finished it. No distortion of lower symmetry was looked for, except any that an order of spins or orbitals brings, so the crystal may be unstable against one.", "The hull is built from a list of measured and predicted phases of these elements, in the same method. Most of those were relaxed by a learned potential and then loosely by DFT, which in a few left the potential's cell as it was.", "In our tests the cohesive energies of 22 transition metals missed by 0.4 eV per atom on average, and a compound carries its elements' errors in proportion.", "A label such as F1 counts that element's sites, in the structure's order.", "The formation energy is relative to bcc Rb, bcc V, O₂ molecules and F₂ molecules.", "Our list of phases has no other structure of this formula, so none was compared.", "In a chromate or an alkali metal's vanadate, the gap in r²SCAN can be too wide, as four were by 15 to 23% in our tests."], "structure": {"cell": {"a": 5.95, "c": 8.766}, "sites": [["Rb", "4b", 0, 0.5, 0], ["V", "2a", 0, 0, 0.2395], ["O", "2a", 0, 0, 0.0555], ["F", "2a", 0, 0, 0.4647], ["F", "8c", 0.2171, 0.2171, 0.2604]], "relaxed_in": "r²SCAN", "before_relaxation": {"source": "a calculated one from the Alexandria database", "space_group": "I4mm", "cell": {"a": 6.099, "c": 8.978}, "sites": [["Rb", "4b", 0, 0.5, 0], ["V", "2a", 0, 0, 0.2419], ["O", "2a", 0, 0, 0.0578], ["F", "2a", 0, 0, 0.4644], ["F", "8c", 0.2161, 0.2161, 0.2622]]}}, "values": {"formation_energy_eV_per_atom": -3.058, "energy_above_hull_meV_per_atom": 0, "cohesive_energy_eV_per_atom": 4.55, "band_gap_eV": 3.3, "gap_is_direct": false, "least_direct_gap_eV": 3.34, "density_g_per_cm3": 3.56, "volume_Å3_per_atom": 17.24, "magnetic_order": "none", "dimensions_of_bonding": 3, "is_polar": true, "nearest_neighbours_Å": {"V–O": 1.61, "V–F": 1.84, "Rb–F": 2.99}, "neighbours": {"Rb": "10 F (6 at 2.99 and 4 at 3.12 Å) and 2 O at 3.01 Å [distorted RbF₁₀O₂ cuboctahedron]", "V": "1 O at 1.61 Å and 5 F (4 at 1.84 and 1 at 1.97 Å) [VOF₅ octahedron, uneven bonds, angles 84 to 96°]", "O": "1 V at 1.61 Å and 4 Rb at 3.01 Å", "F1": "1 V at 1.97 Å and 4 Rb at 2.99 Å", "F2": "1 V at 1.84 Å and 4 Rb (2 at 2.99 and 2 at 3.12 Å)"}, "shortest_distances_of_other_pairs_Å": {"Rb–V": 3.64}, "lowest_mixture_of_other_formulas": [{"formula": "RbVOF4", "space_group": "P2_1/c", "share_of_atoms": 0.778, "formation_energy_eV_per_atom": -3.066, "structure_is_by_analogy": true}, {"formula": "RbF", "space_group": "Fm-3m", "share_of_atoms": 0.222, "formation_energy_eV_per_atom": -2.87, "structure_is_from": "the Materials Project"}], "energy_above_that_mixture_meV_per_atom": -36}, "notes_on_the_results": {"notes": ["The relaxed crystal is itself among the listed phases, one from Alexandria.", "No moments survive from a start with parallel spins.", "The band gap is indirect, from Γ to the zone-boundary point k = (0, 0, 1). The least direct gap lies at Γ. Here k is in the reciprocal axes of the conventional cell."]}, "run_times": {"relaxation_and_ground_state": ["The learned potential PET-OMat, first guess at the structure, which DFT may not use (9 atoms): 8 s on 4 vCPUs (Intel Xeon).", "r²SCAN single point, 2 runs (9 atoms): 12 s (75 k-points, spin-polarised) and 13 s (245 k-points) on 4 vCPUs (Intel Xeon).", "r²SCAN relaxation (9 atoms, 75 k-points, 7 steps): 20 s on 4 vCPUs (Intel Xeon).", "r²SCAN single point with band energies, 2 runs (9 atoms, 75 k-points): 9 s (bands at 12 k-points) and 21 s (bands at 60 k-points) on 4 vCPUs (Intel Xeon).", "Together these used 5.5 vCPU-minutes."]}}